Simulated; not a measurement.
{"material": "Rh₃Se₈ on AlGaSb₂(001)", "family": "metallic compounds on III–V and II–VI semiconductors", "design": {"semiconductor": "AlGaSb2", "face": "(001)", "contact": "Rh3Se8"}, "method": "Our DFT code. The contact is strained by up to 7% to fit the semiconductor's face, in up to eight orientations. For each, the learned potential PET-MAD searches where the two crystals end and how their outer atoms lie. Cells are ranked by its interface energy plus its energy for straining 1 nm of the contact. The lowest four, of those within 0.4 J/m² of the lowest, are relaxed in r²SCAN with PAW at 480 eV. Each alternates semiconductor and contact, with no vacuum and two interfaces, which are searched separately. Unless the face is polar, its barrier is the mean of the two. The electrostatic potential in the semiconductor's middle places the bulk's HSE06 band edges against r²SCAN's Fermi level, and the result is the mean over the cells. A cell's k-mesh is shifted to leave out the zone's centre and its other high-symmetry points, so that r²SCAN's narrow gap holds the Fermi level back less. VASP supplied the edges' small steps from the k-mesh to the true extrema, and the valence edge's rise by spin–orbit coupling.", "check_against_measurements": {"summary": "This method failed its comparison with measurements on such contacts. Against 47 published barriers of cleanly laid contacts on III–V crystals, nearly all pure metals and two on an antimony-covered face, it was 0.30 eV off (root mean square), and 0.19 eV too low on average. The difference between two contacts on one crystal was 0.22 eV off, which is worse than the 0.17 eV of predicting none, though the difference between two semiconductors under one metal did beat that. These compounds, the ordered alloys and interface energies are unchecked. So these values are this method's, and aren't known to be a real contact's.", "properties": {}}, "no_result": "1 of its 1 searches gave no sound cell, as atoms overlapped or sank too deep into the semiconductor, no metal was left, or their runs were lost.", "run_times": ["structure search with the learned potential PET-MAD (67 atoms): 446 s on 16 vCPUs (AMD EPYC)."]}